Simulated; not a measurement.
{"formula": "Pd7SbAs2", "space_group": "I4/mmm", "property": "orbital make-up of the electronic states", "method": {"name": "r²SCAN, with Löwdin's projections of the states", "program": "our DFT code", "known_error": "In our tests on 61 crystals, our DFT code and VASP agreed within 0.05 eV on a centre and 1 point on a share nine times in ten, but another choice of orbitals often changes a share by 10 to 60% of itself, and typically moves a centre by 0.1 eV, or by 0.3 for an early metal's d and 0.7 for a metal's p."}, "notes": ["Our DFT code projects the states on free atoms' orbitals, made orthogonal by Löwdin's method, and our own script averages over energy, so counts and shares are approximate.", "A shell's centre is the mean energy of the middle 80% of its filled states, over all its element's atoms, and its marks are the means around their 10% and 90% points. Its count includes its share of the bonds, so a formally empty shell has one too.", "Energies are from the Fermi level, and states are counted down to −12 eV, or −17 for Sb 5s, Sb 5p, As 4s and As 4p. A shell may have gaps between its marks, so its centre is a mean and needn't be a level. Weight in a distant band can pull a mark far out, and the centre too.", "Densities of states are of both spins, and are converged to about 5%, except beside narrow peaks and in dips. Those at the Fermi level are averaged over about 0.1 eV, so beside a steep edge they take in its tail.", "The rest of the states lies in shells that aren't named, such as most elements' outer s, or in no orbital, as between the atoms. Most metals' empty p shells aren't projected on, so their neighbours' counts and shares take in part of that weight.", "These states are calculated without spin–orbit coupling, which would split Sb 5p."], "values": {"filled_shells": {"Pd 4d": {"electrons_per_atom": 9.3, "centre_eV": -3.27, "lower_mark_eV": -5.4, "upper_mark_eV": -1.6}, "Sb 5s": {"electrons_per_atom": 1.6, "centre_eV": -10.03, "lower_mark_eV": -11.3, "upper_mark_eV": -2.1}, "Sb 5p": {"electrons_per_atom": 3.2, "centre_eV": -4.51, "lower_mark_eV": -6.4, "upper_mark_eV": -0.7}, "As 4s": {"electrons_per_atom": 1.6, "centre_eV": -12.41, "lower_mark_eV": -13.1, "upper_mark_eV": -5.5}, "As 4p": {"electrons_per_atom": 3.5, "centre_eV": -5.0, "lower_mark_eV": -6.6, "upper_mark_eV": -1.0}}, "states_at_the_fermi_level_per_eV_per_atom": 0.51, "mean_states_per_eV_per_atom_in_ranges_from_the_fermi_level": {"−1.5 to 0 eV": 0.51, "−0.3 to 0 eV": 0.57, "0 to 0.3 eV": 0.45, "0 to 1.5 eV": 0.44}, "shares_at_the_fermi_level_percent": {"Pd 4d": 54, "As 4p": 21, "Sb 5p": 10, "Sb 5s": 3, "As 4s": 2, "the rest": 10}, "states_at_the_fermi_level_per_eV_per_atom_of_its_element": {"Pd 4d": 0.39, "Sb 5s": 0.14, "Sb 5p": 0.51, "As 4s": 0.061, "As 4p": 0.53}}, "structure": {"cell": {"a": 4.1, "c": 19.703}, "sites": [["Pd", "2a", 0, 0, 0], ["Pd", "4d", 0, 0.5, 0.25], ["Pd", "8g", 0, 0.5, 0.1011], ["Sb", "2b", 0, 0, 0.5], ["As", "4e", 0, 0, 0.1728]], "relaxed_in": "r²SCAN", "starting_structure": "a calculated one from the Alexandria database"}, "ground_state": {"method": "r²SCAN", "program": "our DFT code", "energy_above_hull_meV_per_atom": 20, "magnetic_order": "none"}, "notes_on_the_results": {"notes": ["Within 1.5 eV of the Fermi level the density of states, per eV and atom and averaged over about 0.1 eV, is highest (1.00) at the lower end of that range. Within 1.5 eV of the Fermi level it is lowest (0.32) at −1.00 eV."]}, "run_times": {"this_property": ["Our DFT code, r²SCAN single point with density of states (10 atoms, 9×9×9 k-mesh, 16×16×16 k-mesh for the density of states): 29 s on 16 vCPUs (AMD EPYC)."]}}